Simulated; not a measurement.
{"formula": "Sr3Y2UP6", "space_group": "C2/m", "property": "effective masses", "method": {"name": "r²SCAN+rVV10 without spin–orbit coupling or phonons, as the bare bands' conductivity masses, averaged over each edge's carriers at 300 K", "program": "The DFT code and BoltzTraP2 26.3.1"}, "notes": ["A carrier's mass is the harmonic mean over directions.", "The distance to the next band is the least at one k-point, among the states within 0.1 eV of the edge.", "In reality an actinide's 5f bands are much changed by spin–orbit coupling and by correlation, which are left out, so the figures for any edge that is made of them are only a rough guide.", "Coordinates of k are in the reciprocal axes of the conventional cell.", "The remaining notes are on the crystal's structure and ground state.", "With spin–orbit coupling a gap in r²SCAN+rVV10 is usually too narrow, so it needn't be nearer the real one than the gap without."], "caution": "Some of these results are doubtful; see the notes after them.", "values": {"electron_mass_mₑ": 9.7, "electron_masses_by_direction_mₑ": {"along b": 7.8, "at 5° from a": 10, "at 5° from the normal to the ab plane": 12}, "electron_density_of_states_mass_mₑ": 9.0, "effective_density_of_conduction_states_at_300_K_per_cm3": 6.8e+20, "conduction_bottom_at": "near k = (0.64, 0.01, −0.33)", "distance_to_the_next_conduction_band_eV": 0.15, "hole_mass_mₑ": 1.4, "hole_masses_by_direction_mₑ": {"at 12° from the normal to the bc plane": 0.81, "at 12° from c": 1.8, "along b": 2.6}, "hole_density_of_states_mass_mₑ": 3.6, "effective_density_of_valence_states_at_300_K_per_cm3": 1.7e+20, "valence_top_at": "near k = (0.44, 0, −0.4)", "distance_to_the_next_valence_band_eV": 0.01}, "structure": {"cell": {"a": 7.105, "b": 12.302, "c": 7.322, "beta": 108.87}, "sites": [["Sr", "2a", 0, 0, 0], ["Sr", "4g", 0, 0.3297, 0], ["Y", "4h", 0, 0.1661, 0.5], ["U", "2d", 0, 0.5, 0.5], ["P", "4i", 0.257, 0, 0.7158], ["P", "8j", 0.2301, 0.3417, 0.7162]], "relaxed_in": "r²SCAN+rVV10", "starting_structure": "a calculated one from the Alexandria database"}, "ground_state": {"method": "r²SCAN+rVV10", "program": "dft", "energy_above_hull_meV_per_atom": 26, "magnetic_order": "none"}, "notes_on_the_results": {"notes": ["HSE06 puts the conduction bottom at zone-boundary point k = (0, 1, 0), so the electrons' masses may differ from these.", "With spin–orbit coupling the valence top is at Γ, so the holes' masses may differ from these.", "The remaining notes are on the crystal's structure and ground state.", "At its size, the gap in r²SCAN+rVV10 is typically 20 to 40% too narrow, by our tests, and can be under half the real one."], "on_the_method": {"known_error": "We have no test on bands as narrow as its electrons', whose masses depend strongly on the functional, and whose real carriers often hop as small polarons."}}, "run_times": {"this_property": ["r²SCAN+rVV10 single point with band energies, 5 runs (12 atoms, 84 k-points): from 14 s (bands at 60 k-points) to 38 s (bands at 320 k-points) on 16 vCPUs (Intel Xeon), summing to 2.4 min.", "r²SCAN+rVV10 single point with band energies (12 atoms, 84 k-points, bands at 2 k-points): 32 s on 4 vCPUs (Intel Xeon).", "BoltzTraP2, band interpolation and Boltzmann transport (12 atoms, 11 bands, 564 irreducible k-points): 8 s on 4 vCPUs (AMD EPYC).", "Together these used 42 vCPU-minutes."]}}